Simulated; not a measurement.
{"formula": "Hf2Pd9Cu", "space_group": "P4/mmm", "property": "electric field gradients and quadrupole couplings", "method": {"name": "r²SCAN", "program": "dft", "known_error": "In our tests on 74 crystals, 83 quadrupole couplings of various elements lay typically 10% from the measured ones, and within 25% four times in five, though small ones can be far off."}, "notes": ["Spin–orbit coupling is left out, which can move the gradients at and beside Hf. In our tests it moved some heavy elements' by next to nothing, and Bi's in Bi₂Se₃ by over half."], "caution": "Some of these results are doubtful; see the notes after them.", "structure": {"cell": {"a": 3.956, "c": 11.74}, "sites": [["Hf", "2g", 0, 0, 0.3252], ["Pd", "1c", 0.5, 0.5, 0], ["Pd", "2e", 0, 0.5, 0.5], ["Pd", "2h", 0.5, 0.5, 0.3325], ["Pd", "4i", 0, 0.5, 0.1632], ["Cu", "1a", 0, 0, 0]], "relaxed_in": "r²SCAN", "starting_structure": "a calculated one from the Alexandria database"}, "values": {"sites": null}, "ground_state": {"method": "r²SCAN", "program": "dft", "energy_above_hull_meV_per_atom": 16, "magnetic_order": "none"}, "notes_on_the_results": {"notes": ["The gradients are for atoms at rest. Vzz is the tensor's principal value of largest size, in 10²¹ V/m², and η its asymmetry. C_Q is the size of eQVzz/h, for ⁶³Cu, which has spin 3/2 and Q = −220 mb (Stone, IAEA, INDC(NDS)-0833, 2021). A site's number counts its element's sites in the structure's order. None is given as a value, since a gradient at Cu didn't settle.", "The gradient at Cu didn't settle, since its Vzz of about +0.38 changes by 0.16 on a coarser mesh of k-points.", "Vzz at other sites: Hf −0.63, Pd1 −1.60, Pd2 −8.96, Pd3 −9.24, Pd4 −5.63.", "At another element's site that isn't called unsure, a coarser mesh of k-points may change the gradient by up to a quarter, or by 0.04 × 10²¹ V/m² where it is small."]}, "run_times": {"this_property": ["r²SCAN single point with electric field gradients (12 atoms, 1,014 k-points): 19 s on 16 vCPUs (AMD EPYC).", "r²SCAN single point with electric field gradients (12 atoms, 486 k-points): 34 s on 4 vCPUs (AMD EPYC).", "Together these used 7.3 vCPU-minutes."]}}